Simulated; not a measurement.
{"formula": "KCrGeSe3", "space_group": "P2_1/m", "property": "refractive index and optical absorption", "method": {"name": "r²SCAN+rVV10 by independent particles, moved to HSE06's gap, without excitons, local fields, phonons or spin–orbit coupling", "program": "dft", "known_error": "We have no test on magnets, and in our tests on 54 other crystals with direct gaps over 1.2 eV, it missed the refractive index measured below the gap by 3% on average."}, "notes": ["In a magnet one shift for all transitions is crude, and those within an ion's own shell, which colour many such crystals, are missing.", "HSE06 can open a false gap in a magnetic chalcogenide, pnictide or intermetallic compound of V, Cr, Fe, Co or Ni that is really a metal, or make a real gap far too wide: in one of our tests three times the measured one.", "The onsets share the error of HSE06's gap. In our tests on 44 magnetic insulators of 3d metals, HSE06 missed the measured gap, mostly an edge of absorption, by 0.7 eV on average, and was usually too wide.", "Coordinates of k are in the reciprocal axes of the conventional cell.", "The remaining notes are on the crystal's structure and ground state.", "Without a U, the gap in r²SCAN+rVV10 of a compound with moments on an open d shell can be several times too narrow.", "r²SCAN+rVV10 can choose the wrong magnetic order, or give one to a crystal that really has none."], "caution": "The crystal's structure or ground state is in some doubt; see the notes after the results.", "values": {"refractive_index_at_long_wavelengths": 3.01, "electronic_permittivity": 9.06, "refractive_index_at_589_nm": 3.6, "refractive_index_at_589_nm_by_polarisation": {"at 17° from c": 2.9, "at 37° from a": 3.3, "along b": 4.43}, "birefringence_at_long_wavelengths": 0.828, "birefringence_at_589_nm": 1.538, "abbe_number": null, "onset_of_direct_absorption_at_1_per_μm_eV": 1.35, "onset_above_band_gap_eV": 0.3, "onset_of_direct_absorption_at_10_per_μm_eV": 1.88, "direct_absorption_at_589_nm_per_μm": 9.0, "efficiency_of_an_ideal_solar_cell_0.5_μm_thick_by_direct_absorption_percent": 23.9}, "structure": {"cell": {"a": 8.277, "b": 3.777, "c": 10.232, "beta": 110.53}, "sites": [["K", "2e", 0.2185, 0.25, 0.2608], ["Cr", "2e", 0.6294, 0.25, 0.1543], ["Ge", "2e", 0.1291, 0.25, 0.5541], ["Se", "2e", 0.1411, 0.25, 0.7951], ["Se", "2e", 0.5905, 0.25, 0.9008], ["Se", "2e", 0.6509, 0.25, 0.4155]], "relaxed_in": "r²SCAN+rVV10", "starting_structure": "a calculated one from the Open Quantum Materials Database"}, "ground_state": {"method": "r²SCAN+rVV10", "program": "dft", "energy_above_hull_meV_per_atom": 16, "magnetic_order": "ferromagnetic", "kind_of_order_is_decided_in_this_method": false}, "notes_on_the_results": {"notes": ["Every transition is moved up by 0.39 eV, which makes the least direct gap 1.35 eV, as in HSE06. The band gap in HSE06 is 1.05 eV, and without phonons nothing is absorbed between the two.", "The transition across r²SCAN+rVV10's least direct gap, at a point near k = (0, 0.04, 0.5), is weak: its Kane energy 2|p|²/m is 0.02 eV, as a mean over polarisations. The first transition at that point whose mean Kane energy is 1 eV or more lies 0.67 eV higher.", "Some polarisation reaches 1 per μm at 1.35 eV, and at 1.44 eV all of them do, a spread of 0.09 eV. The first polarisation lies along b and the last at 14° from c, 90° apart.", "Up to 8 eV, the mean ε₂, smoothed by 0.1 eV, has peaks of 8.5 at 2.4 eV and 9.6 at 4.7 eV.", "Light of 589 nm lies above the direct gap, so the index there is the real part of a complex one, which we haven't tested and which can change fast with the wavelength. The mean index doesn't rise from 656 nm to 486, where it is 3.42 and 3.17, so it has no Abbe number.", "Sunlight (AM1.5G) offers 45.5 mA/cm² above the band gap of 1.05 eV, of which a film 500 nm thick on a mirror, with no reflection at its front, absorbs 34.4 by direct transitions. With only the radiative loss of a perfect absorber with that gap, a film's efficiency would be 23.9%.", "The remaining notes are on the crystal's structure and ground state.", "The magnetic order is undecided, since the lowest states are too close to rank with confidence.", "The gap depends on the order: in r²SCAN+rVV10 and on the same k-points, another state, with opposed spins and no net moment, has a gap that is 0.07 eV wider."]}, "run_times": {"this_property": ["HSE06 single point with band energies (12 atoms, 30 k-points, bands at 10 k-points, spin-polarised): 2.3 min on 16 vCPUs (Intel Xeon).", "PBEsol+U single point (12 atoms, 12 k-points, spin-polarised): 11 s on 4 vCPUs (Intel Xeon).", "HSE06 single point (12 atoms, 30 k-points, spin-polarised): 58 s on 16 vCPUs (Intel Xeon).", "r²SCAN+rVV10 single point with independent-particle optics (12 atoms, 144 k-points, 72-point k-mesh for the optics, 153 bands, k·p interpolation between the k-points, spin-polarised): 53 s on 16 vCPUs (Intel Xeon).", "r²SCAN+rVV10 single point with independent-particle optics (12 atoms, 144 k-points, 1 k-point for the optics, 29 empty bands, spin-polarised): 50 s on 16 vCPUs (Intel Xeon).", "Together these used 81 vCPU-minutes."]}}